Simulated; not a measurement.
{"formula": "Pd8AgBi2", "space_group": "C2/m", "property": "optical response and colour of a metal", "method": {"name": "r²SCAN", "program": "dft", "known_error": "In our tests on 21 metals, its reflectance near 633 nm missed the measured one by 4 percentage points in the median, but by 19 to 28 in copper, TiN and AuAl₂, and in an earlier test by 38 in VN."}, "notes": ["The spectrum is that of independent particles, without local fields or spin–orbit coupling. The free electrons' damping isn't calculated, but taken as 0.1 eV. The transitions between bands are smeared by 0.1 eV, and their lifetimes, which would smooth peaks and dips, are left out.", "A reflectance is a flat surface's at normal incidence, and the colour is that of its mirror reflection in daylight. They and ε are means over polarisations. The film is free-standing and has that mean ε, and the sunlight is AM1.5G. The sphere is far smaller than the wavelength, and a value for a range is a mean over photon energy.", "The lowest plasmon is taken as the first energy at which ε₁ rises through zero with an ε₂ under 2, or under 5 if that zero is sharp."], "values": {"unscreened_plasma_energy_of_free_electrons_eV": 3.51, "least_unscreened_plasma_energy_over_polarisations_eV": 3.14, "polarisation_of_plasmon_and_onset": "in the direction in which the crystal conducts best", "lowest_plasmon_eV": null, "interband_onset_eV": null, "reflectance_percent": {"450 nm": 57, "550 nm": 59, "633 nm": 62, "650 nm": 62}, "permittivity_at_633_nm": {"ε1": -7.3, "ε2": 21}, "interband_ε2": {"0.5 eV": 109, "0.75 eV": 68, "1 eV": 46, "1.25 eV": 34, "1.5 eV": 27, "2 eV": 20, "3 eV": 11, "5 eV": 6.1}, "plasmonic_quality_−ε1/ε2_at_633_nm": 0.35, "colour_CIELAB": {"L*": 82, "a*": 1, "b*": 2, "C*": 2}, "sunlight_absorbed_by_an_opaque_piece_percent": 35, "daylight_through_a_10_nm_film_percent": 23, "width_of_hyperbolic_range_eV": 0.0, "absorption_of_a_small_sphere_in_water_um2_per_um3": {"400 to 700 nm": 17, "700 to 1350 nm": 4.5}, "mean_interband_ε2_from_800_to_2500_nm": 52}, "structure": {"cell": {"a": 14.713, "b": 4.139, "c": 6.562, "beta": 109.99}, "sites": [["Pd", "4i", 0.0857, 0, 0.4529], ["Pd", "4i", 0.172, 0, 0.9138], ["Pd", "4i", 0.3596, 0, 0.808], ["Pd", "4i", 0.4637, 0, 0.2684], ["Ag", "2a", 0, 0, 0], ["Bi", "4i", 0.2892, 0, 0.3336]], "relaxed_in": "r²SCAN", "starting_structure": "a calculated one from the Alexandria database"}, "ground_state": {"method": "r²SCAN", "program": "dft", "energy_above_hull_meV_per_atom": 38, "magnetic_order": "none"}, "notes_on_the_results": {"notes": ["The free electrons' plasma energy is 3.51 eV (3.8 at 36° from a, 3.5 along b and 3.1 at 16° from c). The plasmon is given for light polarised in the direction in which the crystal conducts best. That polarisation's ε₁ first rises through zero at 8.40 eV, but with an ε₂ of 2.9 that is too damped to count as a plasmon. With such a loss a zero counts only if its width is under a fifth of its energy, and this one's width is more than that energy. That polarisation has no plasmon up to 24 eV.", "For light polarised in the direction in which the crystal conducts best, the ε₂ of the transitions between bands is already over 1 at 0.3 eV, the lowest energy that is looked at, so no onset is given.", "At 633 nm, depending on the polarisation, the reflectance runs from 59 to 65%, a contrast of 6 points.", "The absorption of a small sphere of it in water has no strong, clear peak between 0.5 and 5 eV, but rises to 77 μm² per μm³ by 5 eV. The sphere's plasmon needs ε₁ near −3.5 and a small ε₂.", "From 7.56 eV to 8 eV, the highest that is looked at, ε₁ is negative for one polarisation and positive for another. But to count as hyperbolic it has to be larger in size than ε₂ in both, and no such range is 0.05 eV wide. Within that stretch it comes nearest at 7.85 eV, where ε is −0.17 + 3.1i at 49° from c and 0.15 + 2.9i at 29° from a."]}, "run_times": {"this_property": ["r²SCAN single point with independent-particle optics (11 atoms, 384 k-points, 194 bands, k·p interpolation between the k-points): 68 s on 16 vCPUs (AMD EPYC)."]}}